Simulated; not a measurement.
{"formula": "Mg3Pt3CuZn2", "space_group": "P-62m", "property": "optical response and colour of a metal", "method": {"name": "r²SCAN", "program": "dft", "known_error": "In our tests on 21 metals, its reflectance near 633 nm missed the measured one by 4 percentage points in the median, but by 19 to 28 in copper, TiN and AuAl₂, and in an earlier test by 38 in VN."}, "notes": ["The spectrum is that of independent particles, without local fields or spin–orbit coupling. The free electrons' damping isn't calculated, but taken as 0.1 eV. The transitions between bands are smeared by 0.1 eV, and their lifetimes, which would smooth peaks and dips, are left out.", "The lowest plasmon is taken as the first energy at which ε₁ rises through zero with an ε₂ under 2, or under 5 if that zero is sharp. The strongest peak of energy loss can lie far higher. Over 8 eV ε₁ often grazes zero, so the plasmon can be many eV wide, and another zero could have counted. Its energy hasn't been tested against measurement."], "structure": {"cell": {"a": 7.364, "c": 2.832}, "sites": [["Mg", "3f", 0.2913, 0, 0], ["Pt", "3g", 0.6305, 0, 0.5], ["Cu", "1b", 0, 0, 0.5], ["Zn", "2c", "1/3", "2/3", 0]], "relaxed_in": "r²SCAN", "starting_structure": "a calculated one from the Alexandria database"}, "values": {"unscreened_plasma_energy_of_free_electrons_eV": 5.74, "least_unscreened_plasma_energy_over_polarisations_eV": 5.16, "polarisation_of_plasmon_and_onset": "across c", "lowest_plasmon_eV": 14.44, "interband_onset_eV": null, "reflectance_percent": {"450 nm": 51, "550 nm": 62, "633 nm": 64, "650 nm": 64}, "permittivity_at_633_nm": {"ε1": -8.4, "ε2": 14}, "interband_ε2": {"0.5 eV": 43, "0.75 eV": 48, "1 eV": 29, "1.25 eV": 24, "1.5 eV": 23, "2 eV": 13, "3 eV": 10, "5 eV": 6.3}, "plasmonic_quality_−ε1/ε2_at_633_nm": 0.6, "colour_CIELAB": {"L*": 83, "a*": -1, "b*": 9, "C*": 9}, "sunlight_absorbed_by_an_opaque_piece_percent": 36, "daylight_through_a_10_nm_film_percent": 28, "width_of_hyperbolic_range_eV": 0.0, "absorption_of_a_small_sphere_in_water_um2_per_um3": {"400 to 700 nm": 19, "700 to 1350 nm": 5.3}, "mean_interband_ε2_from_800_to_2500_nm": 33}, "ground_state": {"method": "r²SCAN", "program": "dft", "energy_above_hull_meV_per_atom": 77, "magnetic_order": "none"}, "notes_on_the_results": {"notes": ["A reflectance is a flat surface's at normal incidence, and the colour is that of its mirror reflection in daylight. They and ε are means over polarisations. The film is free-standing, and the sunlight is AM1.5G. The sphere is far smaller than the wavelength, and a value for a range is a mean over photon energy.", "The crystal is so anisotropic that the film is calculated from the whole tensor of ε, and not from its mean. The film's value is the daylight that passes through flat grains which are much wider than the wavelength, averaged over all their orientations, for unpolarised light that falls face on. A single crystal 10 nm thick would pass 26 to 32%, depending on its orientation. A film whose grains are far smaller than its thickness would pass 29%, by Bruggeman's effective medium. We haven't tested either model of the grains against a measured film, and grains of a size between them can give a value outside both.", "The free electrons' plasma energy is 5.74 eV (6.0 across c and 5.2 along c). The plasmon is given for light polarised across c, where the crystal conducts best. That polarisation's ε₁ first rises through zero at 7.45 eV, but with an ε₂ of 3.0 that is too damped to count as a plasmon. With such a loss a zero counts only if its width is under a fifth of its energy, and this one's width is 3.66 eV. The lowest zero that is sharp, or has little loss, is the plasmon at 14.44 eV.", "For light polarised across c, the ε₂ of the transitions between bands is already over 1 at 0.3 eV, the lowest energy that is looked at, so no onset is given. A clear window, in which it stays under 1 just above the plasmon, is looked for only where the plasmon lies under 5 eV.", "At 633 nm, by axis, ε is −18 + 15i across c and 10 + 13i along c. Depending on the polarisation, it reflects 76% across c and 41% along c, a contrast of 35 points.", "The absorption of a small sphere of it in water has no strong, clear peak between 0.5 and 5 eV, but rises to 77 μm² per μm³ by 5 eV. The sphere's plasmon needs ε₁ near −3.5 and a small ε₂.", "From 1.21 eV to 3.48 eV, ε₁ is negative for one polarisation and positive for another, and that is the widest of several such stretches. But to count as hyperbolic it has to be larger in size than ε₂ in both, and no such range is 0.05 eV wide. Within that stretch it comes nearest at 1.88 eV, where ε is −19 + 17i across c and 9.7 + 12i along c."]}, "run_times": {"this_property": ["r²SCAN single point with independent-particle optics (9 atoms, 540 k-points, 123 bands, k·p interpolation between the k-points): 63 s on 4 vCPUs (AMD EPYC)."]}}